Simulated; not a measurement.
{"formula": "CsCuAlF6", "space_group": "Pnma", "property": "a calculation that gave no result", "of": {"calculation": "magnetocrystalline anisotropy", "settings": {"functional": "r2SCAN", "self-consistent": false}}, "method": {"name": "magnetocrystalline anisotropy, for the crystal as relaxed in r²SCAN+U (U = 3 eV on Cu)", "program": "dft"}, "notes": ["The remaining notes are on the crystal's structure and ground state.", "In our tests on five chlorides and bromides, the gap in r²SCAN with a U was up to 1.5 eV too narrow. We have tested no fluoride, whose gap may be several eV too narrow.", "r²SCAN+U can choose the wrong magnetic order, or give one to a crystal that really has none."], "structure": {"cell": {"a": 6.992, "b": 7.141, "c": 10.173}, "sites": [["Cs", "4c", 0.0114, 0.25, 0.3711], ["Cu", "4c", 0.2215, 0.25, 0.743], ["Al", "4a", 0, 0, 0], ["F", "4c", 0.0355, 0.25, 0.0381], ["F", "4c", 0.4669, 0.25, 0.8236], ["F", "8d", 0.1499, 0.0208, 0.8577], ["F", "8d", 0.2064, 0.553, 0.0975]], "relaxed_in": "r²SCAN+U (U = 3 eV on Cu)", "starting_structure": "a calculated one from the Materials Project"}, "ground_state": {"method": "r²SCAN+U", "program": "dft", "energy_above_hull_meV_per_atom": 0, "magnetic_order": "antiferromagnetic"}, "notes_on_the_results": {"notes": ["The anisotropy is not settled, since the spins' response to spin–orbit coupling could not be solved in second variation. Self-consistent runs, which don't need that response, weren't made."]}, "run_times": {"this_calculation": ["r²SCAN single point with force-theorem magnetic anisotropy, stopped by an error (36 atoms, 24 k-points, spin-polarised): 2.9 min on 16 vCPUs (AMD EPYC).", "r²SCAN single point (36 atoms, 24 k-points, spin-polarised): 56 s on 16 vCPUs (AMD EPYC).", "pymatgen, Ewald sums of magnetic dipoles: 1 s on 4 vCPUs (AMD EPYC).", "Together these used 61 vCPU-minutes."]}}